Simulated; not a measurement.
{"formula": "Cs3NaZn2F8", "space_group": "P-3m1", "property": "relaxed structure and formation energy", "method": {"name": "r²SCAN", "program": "dft", "known_error": "On oxides and halides in our tests, it missed measured formation enthalpies by 0.07 eV per atom and volumes by 1% on average. Its competing phases and elements may have used any of our builds. Put on one zero, their energies agreed within 0.13 meV per atom in nine of ten, but about one magnetic run in fifty ended in another state."}, "notes": ["A learned potential took the relaxation's first steps, and DFT finished it. No distortion of lower symmetry was looked for, except any that an order of spins or orbitals brings, so the crystal may be unstable against one.", "The hull is built from a list of measured and predicted phases of these elements, in the same method. Most of those were relaxed by a learned potential and then loosely by DFT, which in a few left the potential's cell as it was.", "A label such as Cs1 counts that element's sites, in the structure's order.", "The formation energy is relative to bcc Cs, bcc Na, hcp Zn and F₂ molecules.", "Our list of phases has no other structure of this formula, so none was compared.", "The gap of a halide in r²SCAN is typically 25 to 35% too narrow, by our tests."], "values": {"formation_energy_eV_per_atom": -2.806, "energy_above_hull_meV_per_atom": 39, "cohesive_energy_eV_per_atom": 3.74, "band_gap_eV": 5.82, "gap_is_direct": true, "least_direct_gap_eV": 5.82, "density_g_per_cm3": 4.33, "volume_Å3_per_atom": 19.29, "magnetic_order": "none", "dimensions_of_bonding": 3, "is_polar": false, "nearest_neighbours_Å": {"Zn–F": 1.85, "Na–F": 2.32, "Cs–F": 2.82}, "neighbours": {"Cs1": "12 F (6 at 3.21 and 6 at 3.57 Å)", "Cs2": "10 F (1 at 2.82, 6 at 3.10 and 3 at 3.20 Å)", "Na": "6 F at 2.32 Å [NaF₆ octahedron, angles 86 to 94°]", "Zn": "4 F (1 at 1.85 and 3 at 1.92 Å) [ZnF₄ tetrahedron, angles 104 to 114°]", "F1": "1 Zn at 1.85 Å and 4 Cs (1 at 2.82 and 3 at 3.57 Å)", "F2": "1 Zn at 1.92 Å, 1 Na at 2.32 Å and 4 Cs (2 at 3.10, 1 at 3.20 and 1 at 3.21 Å)"}, "shortest_distances_of_other_pairs_Å": {"Cs–Zn": 3.47, "Cs–Na": 3.79}, "lowest_mixture_of_other_formulas": [{"formula": "Cs4Zn3F10", "space_group": "Cmce", "share_of_atoms": 0.486, "formation_energy_eV_per_atom": -2.819, "structure_is_from": "the Materials Project"}, {"formula": "Cs7Zn4F15", "space_group": "P2_1/c", "share_of_atoms": 0.371, "formation_energy_eV_per_atom": -2.836, "structure_is_by_analogy": true}, {"formula": "NaF", "space_group": "Fm-3m", "share_of_atoms": 0.143, "formation_energy_eV_per_atom": -2.951, "structure_is_from": "the Materials Project"}], "energy_above_that_mixture_meV_per_atom": 39}, "structure": {"cell": {"a": 6.19, "c": 8.139}, "sites": [["Cs", "1a", 0, 0, 0], ["Cs", "2d", "1/3", "2/3", 0.3463], ["Na", "1b", 0, 0, 0.5], ["Zn", "2d", "1/3", "2/3", 0.7722], ["F", "2d", "1/3", "2/3", 0.0001], ["F", "6i", 0.1704, 0.8296, 0.6757]], "relaxed_in": "r²SCAN", "before_relaxation": {"source": "a calculated one from the Alexandria database", "space_group": "P-3m1", "cell": {"a": 6.333, "c": 8.266}, "sites": [["Cs", "1a", 0, 0, 0], ["Cs", "2d", "1/3", "2/3", 0.3442], ["Na", "1b", 0, 0, 0.5], ["Zn", "2d", "1/3", "2/3", 0.7733], ["F", "2d", "1/3", "2/3", 0.0016], ["F", "6i", 0.1711, 0.8289, 0.6765]]}}, "notes_on_the_results": {"notes": ["Through its 6 F, Na shares corners with 6 Zn. Through its 4 F, Zn shares corners with 3 Na. That count leaves out Cs.", "No moments survive from a start with parallel spins.", "The band gap is direct, at Γ."]}, "run_times": {"relaxation_and_ground_state": ["The learned potential PET-MAD, first guess at the structure, which DFT may not use (14 atoms): 11 s on 4 vCPUs (AMD EPYC).", "r²SCAN single point, 2 runs (14 atoms): 17 s (144 k-points) and 19 s (36 k-points, spin-polarised) on 4 vCPUs (Intel Xeon).", "r²SCAN relaxation (14 atoms, 36 k-points, 4 steps): 14 s on 4 vCPUs (Intel Xeon).", "r²SCAN single point with band energies, 2 runs (14 atoms, 36 k-points): 8 s (bands at 3 k-points) and 19 s (bands at 46 k-points) on 4 vCPUs (Intel Xeon).", "Together these used 5.9 vCPU-minutes."]}}